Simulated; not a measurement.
{"formula": "Cs5PtAu2", "space_group": "Pbam", "property": "plasma frequency and Fermi velocity", "method": {"name": "r²SCAN", "program": "The DFT code and BoltzTraP2 26.3.1", "known_error": "In our tests on 28 metals, its plasma frequencies missed the measured ones by 13% in the median and were mostly too high, most of all in the magnets Fe and FeSn, at 1.7 and 2.6 times the measured."}, "notes": ["BoltzTraP2 interpolated the bands from 150 irreducible k-points. The sums over the Fermi surface are at 300 K, without spin–orbit coupling. The plasma frequency is Drude's, unscreened. All electrons are taken to have one mean free path λ, which isn't calculated. Correlations that make electrons heavier are left out."], "values": {"plasma_frequency_eV": 1.62, "rms_fermi_velocity_1e5_m_per_s": 2.86, "resistivity_times_mean_free_path_1e-16_ohm_m2": 55.9, "lowest_plasma_frequency_eV": 1.02, "highest_plasma_frequency_eV": 2.35, "resistivity_times_mean_free_path_along_best_axis_1e-16_ohm_m2": 27.6, "resistivity_times_mean_free_path_along_worst_axis_1e-16_ohm_m2": 126}, "structure": {"cell": {"a": 9.142, "b": 14.753, "c": 5.383}, "sites": [["Cs", "2a", 0, 0, 0], ["Cs", "4g", 0.1573, 0.2977, 0], ["Cs", "4h", 0.1742, 0.583, 0.5], ["Pt", "2c", 0, 0.5, 0], ["Au", "4h", 0.0579, 0.8327, 0.5]], "relaxed_in": "r²SCAN", "starting_structure": "a calculated one from the Alexandria database"}, "ground_state": {"method": "r²SCAN", "program": "dft", "energy_above_hull_meV_per_atom": 39, "magnetic_order": "none"}, "notes_on_the_results": {"notes": ["The plasma frequency is 2.35 eV along c, 1.15 along b and 1.02 along a, with a root mean square of 1.62. On their own k-mesh, these sums have 0.56 states per eV and atom at the Fermi level.", "The resistivity times λ is 27.6 × 10⁻¹⁶ Ω m² along c, 105 along b and 126 along a, with a harmonic mean of 55.9."]}, "run_times": {"this_property": ["r²SCAN single point with band energies, 5 runs (16 atoms, 60 k-points): from 15 s (bands at 150 k-points) to 2.1 min (bands at 320 k-points) on 16 vCPUs, summing to 4.8 min.", "BoltzTraP2, band interpolation and Boltzmann transport, 3 runs (16 atoms, 6 bands): from 2 s (30 irreducible k-points) to 2 s (150 irreducible k-points) on 4 vCPUs (Intel Xeon), summing to 6 s.", "Together these used 76 vCPU-minutes."]}}